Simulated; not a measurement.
{"formula": "Ba2Sr4Ca5", "space_group": "C2/m", "property": "orbital make-up of the electronic states", "method": {"name": "r²SCAN, with Löwdin's projections of the states", "program": "our DFT code", "known_error": "In our tests on 61 crystals, our DFT code and VASP agreed within 0.05 eV on a centre and 1 point on a share nine times in ten, but another choice of orbitals often changes a share by 10 to 60% of itself, and typically moves a centre by 0.1 eV, or by 0.3 for an early metal's d and 0.7 for a metal's p."}, "notes": ["Our DFT code projects the states on free atoms' orbitals, made orthogonal by Löwdin's method, and our own script averages over energy, so counts and shares are approximate.", "A shell's centre is the mean energy of the middle 80% of its filled states, over all its element's atoms, and its marks are the means around their 10% and 90% points. Its count includes its share of the bonds, so a formally empty shell has one too.", "Energies are from the Fermi level, and states are counted down to −17 eV. A shell may have gaps between its marks, so its centre is a mean and needn't be a level. Weight in a distant band can pull a mark far out, and the centre too.", "Densities of states are of both spins, and are converged to about 5%, except beside narrow peaks and in dips. Those at the Fermi level are averaged over about 0.1 eV, so beside a steep edge they take in its tail.", "The rest of the states lies in shells that aren't named, such as most elements' outer s, or in no orbital, as between the atoms. Most metals' empty p shells aren't projected on, so their neighbours' counts and shares take in part of that weight.", "The empty d shells of Ba, Sr and Ca are projected on for the shares, and not for the counts.", "The d shells of Ba, Sr and Ca are wide enough to take in part of the neighbours' states, so their weight at the Fermi level can be too high.", "These states are calculated without spin–orbit coupling, which would split Ba 5p."], "caution": "The crystal's structure or ground state is in some doubt; see the notes after the results.", "structure": {"cell": {"a": 13.46, "b": 8.048, "c": 10.956, "beta": 95.5}, "sites": [["Ba", "4i", 0.1317, 0, 0.6533], ["Sr", "4i", 0.3349, 0, 0.0515], ["Sr", "4i", 0.3604, 0, 0.4162], ["Ca", "2a", 0, 0, 0], ["Ca", "8j", 0.1074, 0.2537, 0.2695]], "relaxed_in": "r²SCAN", "starting_structure": "a calculated one from the Alexandria database"}, "values": {"filled_shells": {"Ba 5p": {"electrons_per_atom": 6.0, "centre_eV": -14.52, "lower_mark_eV": -14.6, "upper_mark_eV": -14.5}}, "states_at_the_fermi_level_per_eV_per_atom": 0.89, "mean_states_per_eV_per_atom_in_ranges_from_the_fermi_level": {"−1.5 to 0 eV": 0.88, "−0.3 to 0 eV": 0.97, "0 to 0.3 eV": 0.96, "0 to 1.5 eV": 1.6}, "shares_at_the_fermi_level_percent": {"Sr 4d": 29, "Ca 3d": 28, "Ba 5d": 22, "the rest": 20}, "states_at_the_fermi_level_per_eV_per_atom_of_its_element": {"Ba 5d": 1.1, "Sr 4d": 0.72, "Ca 3d": 0.55}}, "ground_state": {"method": "r²SCAN", "program": "our DFT code", "energy_above_hull_meV_per_atom": 68, "magnetic_order": "none", "kind_of_order_is_decided_in_this_method": false}, "notes_on_the_results": {"notes": ["Within 1.5 eV of the Fermi level the density of states, per eV and atom and averaged over about 0.1 eV, is highest (1.95) at +1.30 eV. Within 1.5 eV of the Fermi level it is lowest (0.57) at the lower end of that range.", "The remaining notes are on the crystal's structure and ground state.", "No moments are counted, by the atomic spheres and the net moment, but the run that gives the ground state's energy is spin-polarised, which the real crystal may not be. Its spin density's absolute value adds up to 0.51 μB per atom. Other results here may be for a state without spin. A rougher run with a net moment of 1 μB held in the primitive cell lay 28 meV per atom lower, so a state with moments probably lies lower."]}, "run_times": {"this_property": ["Our DFT code, r²SCAN single point with density of states, 6 runs (11 atoms, 600-point k-mesh for the density of states, spin-polarised): from 5.1 min to 19 min (both of those: 100 k-points) on 16 vCPUs (AMD EPYC), summing to 67 min.", "Our DFT code, r²SCAN single point with density of states, 2 runs (11 atoms, 320 k-points, 600-point k-mesh for the density of states, spin-polarised): 14 to 16 min each on 32 vCPUs (AMD EPYC).", "Together these used 34 vCPU-hours.", "Of these, the runs added for the analysis of the shells (methods run: r²SCAN) used 19 vCPU-hours.", "Of these, the runs added for the analysis of the Fermi level (methods run: r²SCAN) used 15 vCPU-hours.", "A calculation may also rest on runs that weren't added for it."]}}